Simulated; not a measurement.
{"formula": "Y5GeS4", "space_group": "I4/m", "property": "optical response and colour of a metal", "method": {"name": "r²SCAN", "program": "dft", "known_error": "In our tests on 21 metals, its reflectance near 633 nm missed the measured one by 4 percentage points in the median, but by 19 to 28 in copper, TiN and AuAl₂, and in an earlier test by 38 in VN."}, "notes": ["The spectrum is that of independent particles, without local fields or spin–orbit coupling. The free electrons' damping isn't calculated, but taken as 0.1 eV. The transitions between bands are smeared by 0.1 eV, and their lifetimes, which would smooth peaks and dips, are left out.", "A reflectance is a flat surface's at normal incidence, and the colour is that of its mirror reflection in daylight. They and ε are means over polarisations. The film is free-standing and has that mean ε, and the sunlight is AM1.5G. The sphere is far smaller than the wavelength, and a value for a range is a mean over photon energy. The dip is the lowest clear local minimum from 390 to 750 nm, and its place is only rough.", "The lowest plasmon is taken as the first energy at which ε₁ rises through zero with an ε₂ under 2, or under 5 if that zero is sharp. The strongest peak of energy loss can lie far higher."], "values": {"unscreened_plasma_energy_of_free_electrons_eV": 4.99, "least_unscreened_plasma_energy_over_polarisations_eV": 4.81, "polarisation_of_plasmon_and_onset": "none, as they are those of the mean ε", "lowest_plasmon_eV": 1.8, "interband_onset_eV": null, "width_of_clear_window_above_plasmon_eV": 0.0, "reflectance_percent": {"450 nm": 25, "550 nm": 24, "633 nm": 16, "650 nm": 15}, "permittivity_at_633_nm": {"ε1": 2.0, "ε2": 3.1}, "dip_in_reflectance": {"wavelength_nm": 660, "reflectance_percent": 14}, "interband_ε2": {"0.5 eV": 27, "0.75 eV": 8.0, "1 eV": 3.2, "1.25 eV": 1.7, "1.5 eV": 1.1, "2 eV": 3.2, "3 eV": 5.6, "5 eV": 4.7}, "colour_CIELAB": {"L*": 55, "a*": -6, "b*": -5, "C*": 8}, "sunlight_absorbed_by_an_opaque_piece_percent": 46, "daylight_through_a_10_nm_film_percent": 62, "width_of_hyperbolic_range_eV": 0.0, "absorption_of_a_small_sphere_in_water_um2_per_um3": {"400 to 700 nm": 20, "700 to 1350 nm": 25}, "mean_interband_ε2_from_800_to_2500_nm": 6.0}, "structure": {"cell": {"a": 8.872, "c": 5.606}, "sites": [["Y", "2a", 0, 0, 0], ["Y", "8h", 0.201, 0.3997, 0], ["Ge", "2b", 0, 0, 0.5], ["S", "8h", 0.0999, 0.6982, 0]], "relaxed_in": "r²SCAN", "starting_structure": "a calculated one from the Alexandria database"}, "ground_state": {"method": "r²SCAN", "program": "dft", "energy_above_hull_meV_per_atom": 1, "magnetic_order": "none"}, "notes_on_the_results": {"notes": ["The free electrons' plasma energy is 4.99 eV (4.8 across c and 5.3 along c). With the transitions between bands, the lowest plasmon lies at 1.80 eV, where the mean ε₁ rises through zero and ε₂, with the free electrons' part, is 2.0. By axis, the lowest plasmons are: 1.81 eV across c and 1.79 eV along c.", "Up to 8 eV, the mean ε₂ of the transitions between bands has a local peak of 5.7 at 3.0 eV. It is already over 1 at 0.3 eV, the lowest energy that is looked at, so no onset is given. It is over 1 at the plasmon, so no clear window, in which it would stay under 1, opens there.", "Between 0.5 and 5 eV, a small sphere of it in water absorbs with its most prominent peak at 1.62 eV, where its cross-section for each volume is 102 μm² per μm³ and ε is −3.6 + 1.6i for the polarisation that absorbs most. The sphere's plasmon needs ε₁ near −3.5 and a small ε₂.", "From 7.75 eV to 7.85 eV, ε₁ is negative for one polarisation and positive for another, and that is the widest of several such stretches. But to count as hyperbolic it has to be larger in size than ε₂ in both, and no such range is 0.05 eV wide. Within that stretch it comes nearest at 7.80 eV, where ε is −0.05 + 6.1i across c and 0.39 + 6.5i along c."]}, "run_times": {"this_property": ["r²SCAN single point with independent-particle optics (10 atoms, 320 k-points, 88 empty bands, k·p interpolation between the k-points): 70 min on 4 vCPUs (AMD EPYC)."]}}